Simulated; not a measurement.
{"formula": "C13H19NO2", "space_group": "Cc", "property": "orbital make-up of the electronic states", "method": {"name": "r²SCAN+rVV10, with Löwdin's projections of the states", "program": "our DFT code", "known_error": "In our tests on 61 crystals, our DFT code and VASP agreed within 0.05 eV on a centre and 1 point on a share nine times in ten, but another choice of orbitals often changes a share by 10 to 60% of itself, and typically moves a centre by 0.1 eV, or by 0.3 for an early metal's d and 0.7 for a metal's p."}, "notes": ["Our DFT code projects the states on free atoms' orbitals, made orthogonal by Löwdin's method, and our own script averages over energy, so counts and shares are approximate.", "A shell's centre is the mean energy of the middle 80% of its filled states, over all its element's atoms, and its marks are the means around their 10% and 90% points. Its count includes its share of the bonds, so a formally empty shell has one too.", "Energies are from the valence-band top, and states are counted down to −12 eV. A shell may have gaps between its marks, so its centre is a mean and needn't be a level. Weight in a distant band can pull a mark far out, and the centre too.", "The shares of the highest filled and the lowest empty state are means over any states that are degenerate with them. Those within 0.3 eV can differ, since a flatter band nearby can outweigh that state.", "The rest of the states lies in shells that aren't named, such as most elements' outer s, or in no orbital, as between the atoms.", "The remaining notes are on the crystal's structure and ground state.", "In a crystal of molecules, the gap in r²SCAN+rVV10 was typically 35 to 45% narrower than by G₀W₀ in our tests."], "caution": "Some of these results are doubtful; see the notes after them.", "structure": {"cell": {"a": 5.898, "b": 16.799, "c": 11.359, "beta": 96.52}, "sites": [["C", "4a", 0, 0.0337, 0], ["C", "4a", 0.0189, 0.4059, 0.7916], ["C", "4a", 0.0258, 0.1004, 0.8135], ["C", "4a", 0.015, 0.3421, 0.8865], ["C", "4a", 0.1182, 0.0493, 0.9035], ["C", "4a", 0.1579, 0.4491, 0.6127], ["C", "4a", 0.1962, 0.3815, 0.4185], ["C", "4a", 0.257, 0.3227, 0.9405], ["C", "4a", 0.2653, 0.2596, 0.0366], ["C", "4a", 0.2873, 0.4319, 0.5093], ["C", "4a", 0.312, 0.3653, 0.3217], ["C", "4a", 0.3905, 0.3632, 0.7473], ["C", "4a", 0.3966, 0.2988, 0.8411], ["H", "4a", -0.0204, 0.4627, 0.5823], ["H", "4a", 0.0362, 0.295, 0.632], ["H", "4a", 0.0734, -0.0063, 0.0693], ["H", "4a", 0.0298, 0.3549, 0.4226], ["H", "4a", 0.0731, 0.2125, 0.3769], ["H", "4a", 0.0898, 0.4614, 0.8326], ["H", "4a", 0.0791, 0.1601, 0.6738], ["H", "4a", 0.1356, 0.2729, 0.0963], ["H", "4a", 0.2311, 0.5018, 0.6605], ["H", "4a", 0.224, 0.2007, -0.002], ["H", "4a", 0.2831, 0.0226, 0.8962], ["H", "4a", 0.236, 0.3269, 0.2514], ["H", "4a", 0.332, 0.3772, 0.9824], ["H", "4a", 0.328, 0.2432, 0.8009], ["H", "4a", 0.3465, 0.0808, 0.2502], ["H", "4a", 0.4112, 0.1369, 0.4544], ["H", "4a", 0.4714, 0.4178, 0.7864], ["H", "4a", 0.4341, 0.212, 0.3477], ["H", "4a", 0.4855, 0.3449, 0.6747], ["O", "4a", -0.012, 0.2408, 0.6003], ["O", "4a", 0.1458, 0.114, 0.7211], ["N", "4a", 0.1555, 0.3819, 0.6968]], "relaxed_in": "r²SCAN+rVV10", "starting_structure": "a measured one from the Crystallography Open Database"}, "values": {"filled_shells": {"C 2p": {"electrons_per_atom": 2.9, "centre_eV": -4.85, "lower_mark_eV": -9.1, "upper_mark_eV": -1.5}, "H 1s": {"electrons_per_atom": 0.7, "centre_eV": -5.39, "lower_mark_eV": -10.1, "upper_mark_eV": -2.1}, "O 2p": {"electrons_per_atom": 4.7, "centre_eV": -4.25, "lower_mark_eV": -8.7, "upper_mark_eV": -0.9}, "N 2p": {"electrons_per_atom": 3.5, "centre_eV": -4.1, "lower_mark_eV": -9.5, "upper_mark_eV": -0.4}}, "shares_within_0.3_eV_of_the_valence_band_top_percent": {"C 2p": 70, "O 2p": 23, "N 2p": 3, "H 1s": 2, "the rest": 2}, "shares_within_0.3_eV_of_the_conduction_band_bottom_percent": {"C 2p": 88, "H 1s": 3, "the rest": 9}, "shares_of_the_highest_filled_state_percent": {"C 2p": 71, "O 2p": 23, "N 2p": 3, "H 1s": 2, "the rest": 1}, "shares_of_the_lowest_empty_state_percent": {"C 2p": 88, "H 1s": 3, "the rest": 9}}, "ground_state": {"method": "r²SCAN+rVV10", "program": "our DFT code", "energy_above_hull_meV_per_atom": 130, "magnetic_order": "none"}, "notes_on_the_results": {"notes": ["What a shell has below the lowest energy that is counted, as in the 2s bands of N, O and F, is left out, so its count can be short. That limit may run through a band here, so the marks and centres of H 1s may depend on it."]}, "run_times": {"this_property": ["Our DFT code, r²SCAN+rVV10 single point with density of states (70 atoms, 75 k-points, 500-point k-mesh for the density of states): 4.0 min on 16 vCPUs (AMD EPYC)."]}}